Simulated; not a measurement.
{"formula": "Ag4AuF5", "space_group": "Immm", "property": "band gap", "method": {"name": "HSE06, without phonons or spin–orbit coupling", "program": "dft", "known_error": "We have no test on such magnets, and in our tests on 44 magnetic insulators of 3d metals HSE06 missed the measured gap by 0.7 eV on average."}, "notes": ["Whether the gap is direct is judged in the zone of the magnetic cell, which is twice as large as the crystal's primitive cell and folds its bands.", "HSE06 with spin–orbit coupling isn't set up here for magnets.", "Spin–orbit coupling, which is left out, may change this gap.", "The remaining notes are on the crystal's structure and ground state.", "Without a U, r²SCAN can turn an insulating oxide or halide with moments into a metal.", "r²SCAN can give a metal moments that are too large, or that the real one lacks, and can choose the wrong order."], "values": {"band_gap_eV": 0.84, "gap_type": "indirect", "least_direct_gap_eV": 0.92, "band_gap_with_spin_orbit_eV": null, "sizes_of_the_largest_moments_within_atomic_spheres_μB": {"Ag": 0.26}}, "structure": {"cell": {"a": 3.292, "b": 7.385, "c": 12.842}, "sites": [["Ag", "4g", 0, 0.2199, 0], ["Ag", "4i", 0, 0, 0.2773], ["Au", "2c", 0.5, 0.5, 0], ["F", "2b", 0, 0.5, 0.5], ["F", "8l", 0, 0.2486, 0.162]], "relaxed_in": "r²SCAN", "starting_structure": "a calculated one from the Alexandria database"}, "ground_state": {"method": "r²SCAN", "program": "dft", "energy_above_hull_meV_per_atom": 119, "band_gap_eV": 0.0, "band_gap_with_spin_orbit_eV": 0.0, "magnetic_order": "antiferromagnetic"}, "notes_on_the_results": {"notes": ["The structure was relaxed as a metal's, since r²SCAN leaves it no gap."]}, "run_times": {"this_property": ["HSE06 single point with band energies, 2 runs (20 atoms, 63 k-points, spin-polarised): 65 s (bands at 9 k-points) and 67 s (bands at 10 k-points) on 32 vCPUs (AMD EPYC).", "PBEsol+U single point (20 atoms, 12 k-points, spin-polarised): 10 s on 4 vCPUs (AMD EPYC).", "HSE06 single point (20 atoms, 63 k-points, spin-polarised): 55 s on 16 vCPUs (AMD EPYC).", "Together these used 86 vCPU-minutes."]}}